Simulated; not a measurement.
{"formula": "Sr6PtBi2", "space_group": "P-62m", "property": "Bader charges", "method": {"name": "r²SCAN+rVV10, with Bader's analysis of the density", "program": "our DFT code", "known_error": "In our tests on over 100 crystals, our DFT code's and VASP's mean charges of an element differed by 0.01 e in the median, and by about 0.3 e at most, in perchlorates, where our DFT code's match a calculation with all the electrons."}, "notes": ["Sites are numbered by element in the order of the structure's list, and are given only where an element's atoms differ by 0.05 e or more.", "A Bader charge is not an oxidation state: in a salt it's usually smaller, and in an alloy it also counts how the atoms share the space.", "Our own script averages the atoms' charges, and gives any maximum of the density on a bond between two like atoms of a non-metal or metalloid to those atoms.", "Electrons between the atoms, as in an electride, count as an atom's unless the density has a maximum there.", "The values leave out spin–orbit coupling."], "caution": "The crystal's structure or ground state is in some doubt; see the notes after the results.", "values": {"mean_charges_e": {"Sr": 1.23, "Pt": -3.1, "Bi": -2.13}, "charges_of_unlike_sites_e": {"Sr1": 1.28, "Sr2": 1.17}, "mean_basin_volumes_Å3": {"Sr": 23.9, "Pt": 59.9, "Bi": 59.8}}, "structure": {"cell": {"a": 8.831, "c": 4.783}, "sites": [["Sr", "3f", 0.4048, 0, 0], ["Sr", "3g", 0.7577, 0, 0.5], ["Pt", "1a", 0, 0, 0], ["Bi", "2d", "1/3", "2/3", 0.5]], "relaxed_in": "r²SCAN+rVV10", "starting_structure": "a calculated one from the Alexandria database"}, "ground_state": {"method": "r²SCAN+rVV10", "program": "our DFT code", "energy_above_hull_meV_per_atom": 80, "magnetic_order": "ferromagnetic", "kind_of_order_is_decided_in_this_method": false}, "notes_on_the_results": {"notes": ["The remaining notes are on the crystal's structure and ground state.", "The magnetic order is undecided, since a rougher run with opposed spins, which are slight within the atomic spheres, ended near or below parallel spins and wasn't followed up. DFT often gives a metal weak moments that the real one lacks, so this one's may not be real."]}, "run_times": {"this_property": ["Our DFT code, r²SCAN+rVV10 single point with Bader charges (9 atoms, 396 k-points, spin-polarised): 58 s on 16 vCPUs (Intel Xeon)."]}}